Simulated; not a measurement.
{"formula": "C11H14N2O4", "space_group": "P2_1", "property": "orbital make-up of the electronic states", "method": {"name": "r²SCAN+rVV10, with Löwdin's projections of the states", "program": "our DFT code", "known_error": "In our tests on 61 crystals, our DFT code and VASP agreed within 0.05 eV on a centre and 1 point on a share nine times in ten, but another choice of orbitals often changes a share by 10 to 60% of itself, and typically moves a centre by 0.1 eV, or by 0.3 for an early metal's d and 0.7 for a metal's p."}, "notes": ["Our DFT code projects the states on free atoms' orbitals, made orthogonal by Löwdin's method, and our own script averages over energy, so counts and shares are approximate.", "A shell's centre is the mean energy of the middle 80% of its filled states, over all its element's atoms, and its marks are the means around their 10% and 90% points. Its count includes its share of the bonds, so a formally empty shell has one too.", "What a shell has below the lowest energy that is counted, as in the 2s bands of N, O and F, is left out, so its count can be short.", "Energies are from the valence-band top, and states are counted down to −12 eV. A shell may have gaps between its marks, so its centre is a mean and needn't be a level. Weight in a distant band can pull a mark far out, and the centre too.", "The shares of the highest filled and the lowest empty state are means over any states that are degenerate with them. Those within 0.3 eV can differ, since a flatter band nearby can outweigh that state.", "The rest of the states lies in shells that aren't named, such as most elements' outer s, or in no orbital, as between the atoms.", "The remaining notes are on the crystal's structure and ground state.", "In a crystal of molecules, the gap in r²SCAN+rVV10 was typically 35 to 45% narrower than by G₀W₀ in our tests."], "values": {"filled_shells": {"C 2p": {"electrons_per_atom": 2.7, "centre_eV": -4.41, "lower_mark_eV": -8.7, "upper_mark_eV": -0.7}, "H 1s": {"electrons_per_atom": 0.6, "centre_eV": -5.3, "lower_mark_eV": -9.7, "upper_mark_eV": -2.4}, "O 2p": {"electrons_per_atom": 4.8, "centre_eV": -3.54, "lower_mark_eV": -7.9, "upper_mark_eV": -0.8}, "N 2p": {"electrons_per_atom": 3.4, "centre_eV": -4.95, "lower_mark_eV": -9.9, "upper_mark_eV": -0.5}}, "shares_within_0.3_eV_of_the_valence_band_top_percent": {"C 2p": 65, "N 2p": 22, "O 2p": 7, "H 1s": 5, "the rest": 2}, "shares_within_0.3_eV_of_the_conduction_band_bottom_percent": {"C 2p": 55, "O 2p": 20, "N 2p": 18, "H 1s": 3, "the rest": 3}, "shares_of_the_highest_filled_state_percent": {"C 2p": 75, "N 2p": 13, "H 1s": 6, "O 2p": 6, "the rest": 1}, "shares_of_the_lowest_empty_state_percent": {"C 2p": 54, "O 2p": 22, "N 2p": 18, "H 1s": 3, "the rest": 3}}, "structure": {"cell": {"a": 6.733, "b": 11.847, "c": 6.759, "beta": 101.66}, "sites": [["C", "2a", 0.0348, 0, 0.2945], ["C", "2a", 0.0508, 0.3922, 0.7419], ["C", "2a", 0.0719, 0.7981, 0.2661], ["C", "2a", 0.0939, 0.8903, 0.785], ["C", "2a", 0.1051, 0.5969, 0.7265], ["C", "2a", 0.1192, 0.4307, 0.2594], ["C", "2a", 0.2452, 0.0103, 0.3459], ["C", "2a", 0.2585, 0.9759, 0.8412], ["C", "2a", 0.2835, 0.8085, 0.3121], ["C", "2a", 0.3673, 0.9154, 0.3546], ["C", "2a", 0.4146, 0.7067, 0.3121], ["H", "2a", 0.004, 0.7154, 0.2338], ["H", "2a", 0.1225, 0.2128, 0.2377], ["H", "2a", 0.1278, 0.5118, 0.3362], ["H", "2a", 0.1765, 0.443, 0.121], ["H", "2a", 0.2193, 0.3708, 0.3531], ["H", "2a", 0.2145, 0.3848, 0.7823], ["H", "2a", 0.3162, 0.0918, 0.3795], ["H", "2a", 0.3428, 0.1841, 0.0188], ["H", "2a", 0.3786, 0.6627, 0.167], ["H", "2a", 0.3897, 0.6464, 0.4271], ["H", "2a", 0.468, 0.8594, 0.8743], ["H", "2a", 0.4248, 0.2286, 0.6591], ["H", "2a", 0.4783, 0.6891, 0.8025], ["H", "2a", 0.4697, 0.4264, 0.6097], ["O", "2a", 0.2156, 0.0759, 0.8508], ["O", "2a", 0.2865, 0.585, 0.7261], ["O", "2a", 0.3985, 0.2311, 0.1362], ["O", "2a", 0.4488, 0.9424, 0.8829], ["N", "2a", 0.0252, 0.7024, 0.7485], ["N", "2a", 0.1582, 0.7884, 0.7828]], "relaxed_in": "r²SCAN+rVV10", "starting_structure": "a measured one from the Crystallography Open Database"}, "ground_state": {"method": "r²SCAN+rVV10", "program": "our DFT code", "energy_above_hull_meV_per_atom": 181, "magnetic_order": "none"}, "notes_on_the_results": {"notes": ["The remaining notes are on the crystal's structure and ground state.", "Its volume ends 6% smaller than in the measured structure from which it began. The calculation leaves out thermal and zero-point expansion."]}, "run_times": {"this_property": ["Our DFT code, r²SCAN+rVV10 single point with density of states (62 atoms, 48 k-points, 405-point k-mesh for the density of states): 3.2 min on 16 vCPUs (Intel Xeon)."]}}